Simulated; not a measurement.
{"formula": "CoAuTe4", "space_group": "C2/m", "property": "orbital make-up of the electronic states", "method": {"name": "r²SCAN+rVV10, with Löwdin's projections of the states", "program": "our DFT code", "known_error": "In our tests on 61 crystals, our DFT code and VASP agreed within 0.05 eV on a centre and 1 point on a share nine times in ten, but another choice of orbitals often changes a share by 10 to 60% of itself, and typically moves a centre by 0.1 eV, or by 0.3 for an early metal's d and 0.7 for a metal's p."}, "notes": ["Our DFT code projects the states on free atoms' orbitals, made orthogonal by Löwdin's method, and our own script averages over energy, so counts and shares are approximate.", "A shell's centre is the mean energy of the middle 80% of its filled states, over all its element's atoms, and its marks are the means around their 10% and 90% points. Its count includes its share of the bonds, so a formally empty shell has one too.", "Energies are from the Fermi level, and states are counted down to −12 eV, or −17 for Te 5s and Te 5p. A shell may have gaps between its marks, so its centre is a mean and needn't be a level. Weight in a distant band can pull a mark far out, and the centre too.", "Densities of states are of both spins, and are converged to about 5%, except beside narrow peaks and in dips. Those at the Fermi level are averaged over about 0.1 eV, so beside a steep edge they take in its tail.", "The rest of the states lies in shells that aren't named, such as most elements' outer s, or in no orbital, as between the atoms. Most metals' empty p shells aren't projected on, so their neighbours' counts and shares take in part of that weight.", "These states are calculated without spin–orbit coupling, which would split Au 5d and Te 5p."], "caution": "The crystal's structure or ground state is in some doubt; see the notes after the results.", "structure": {"cell": {"a": 12.561, "b": 3.923, "c": 7.122, "beta": 123.36}, "sites": [["Co", "2a", 0, 0, 0], ["Au", "2d", 0, 0.5, 0.5], ["Te", "4i", 0.1431, 0, 0.8523], ["Te", "4i", 0.3815, 0, 0.7221]], "relaxed_in": "r²SCAN+rVV10", "starting_structure": "a calculated one from the Alexandria database"}, "values": {"filled_shells": {"Co 3d": {"electrons_per_atom": 8.0, "centre_eV": -1.8, "lower_mark_eV": -3.5, "upper_mark_eV": -0.9}, "Au 5d": {"electrons_per_atom": 9.5, "centre_eV": -4.94, "lower_mark_eV": -6.1, "upper_mark_eV": -3.2}, "Te 5s": {"electrons_per_atom": 1.9, "centre_eV": -11.67, "lower_mark_eV": -13.4, "upper_mark_eV": -6.8}, "Te 5p": {"electrons_per_atom": 4.2, "centre_eV": -3.53, "lower_mark_eV": -6.5, "upper_mark_eV": -0.9}}, "states_at_the_fermi_level_per_eV_per_atom": 0.35, "mean_states_per_eV_per_atom_in_ranges_from_the_fermi_level": {"−1.5 to 0 eV": 0.8, "−0.3 to 0 eV": 0.36, "0 to 0.3 eV": 0.34, "0 to 1.5 eV": 0.5}, "shares_at_the_fermi_level_percent": {"Te 5p": 66, "Co 3d": 19, "Au 5d": 5, "Te 5s": 4, "the rest": 6}, "states_at_the_fermi_level_per_eV_per_atom_of_its_element": {"Co 3d": 0.39, "Au 5d": 0.11, "Te 5s": 0.019, "Te 5p": 0.35}}, "ground_state": {"method": "r²SCAN+rVV10", "program": "our DFT code", "energy_above_hull_meV_per_atom": 22, "magnetic_order": "none"}, "notes_on_the_results": {"notes": ["Within 1.5 eV of the Fermi level the density of states, per eV and atom and averaged over about 0.1 eV, is highest (1.41) at −1.10 eV. Within 1.5 eV of the Fermi level it is lowest (0.33) at +0.30 eV.", "The remaining notes are on the crystal's structure and ground state.", "Another structure of this formula, one built by analogy with a form of CoAuSe₄, in space group P2/m, lies 16 meV per atom below the crystal."]}, "run_times": {"this_property": ["Our DFT code, r²SCAN+rVV10 single point with density of states (6 atoms, 10×10×10 k-mesh, 19×19×19 k-mesh for the density of states): 69 s on 16 vCPUs (AMD EPYC)."]}}